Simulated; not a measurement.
{"formula": "Ca3Al2Si3O12", "space_group": "Ia-3d", "property": "relaxed structure and ground state", "method": {"name": "vdW-DF3-opt2", "program": "VASP 6.6.1", "in_general": "The crystal is relaxed with density functional theory in VASP, a plane-wave PAW code, using vdW-DF3-opt2, a nonlocal van der Waals functional, with spin. DFT starts from a learned potential's guess (PET-MAD or PET-OMat) where that lies near the starting structure, and from the starting structure too where the guess goes far. A few collinear magnetic orders are tried wherever a moment survives, and the relaxation keeps the starting symmetry unless such an order lowers it. All this is at 0 K, for perfectly ordered crystals, without zero-point energy, spin–orbit coupling or a Hubbard U. VASP gives the energies, forces and stresses, and our own optimiser moves the atoms and the cell, with the stress corrected for the finite cutoff."}, "values": {"volume_Å3_per_atom": 10.45, "density_g_per_cm3": 3.58, "formation_energy_eV_per_atom": -3.259, "band_gap_eV": 5.14, "least_direct_gap_eV": 5.14, "magnetic_order": "none"}, "structure": {"cell": {"a": 11.868}, "sites": [["Ca", "24c", 0.125, 0, 0.25], ["Al", "16a", 0, 0, 0], ["Si", "24d", 0.375, 0, 0.25], ["O", "96h", 0.0378, 0.0461, 0.6511]], "relaxed_in": "vdW-DF3-opt2", "starting_structure": "a measured one from the Crystallography Open Database", "before_relaxation": {"space_group": "Ia-3d", "cell": {"a": 11.847}, "sites": [["Ca", "24c", 0.125, 0, 0.25], ["Al", "16a", 0, 0, 0], ["Si", "24d", 0.375, 0, 0.25], ["O", "96h", 0.0382, 0.0453, 0.6514]]}}, "measured": ["Measured at 293 K: a = 11.847 Å (Geiger and Armbruster, American Mineralogist 82, 740, 1997; COD 9001868). The relaxed volume is 0.5% larger. In the measured cell, the relaxed fractional coordinates put every atom within 0.02 Å of its measured place."], "notes_on_the_results": {"notes": ["Relaxed Ca₃Al₂Si₃O₁₂: space group Ia-3d, 80 atoms in the primitive cell, 10.45 Å³ per atom, 3.58 g/cm³", "Neighbours: Ca has 8 O (4 at 2.33 and 4 at 2.48 Å). Al has 6 O at 1.93 Å [AlO₆ octahedron]. Si has 4 O at 1.66 Å [SiO₄ tetrahedron, angles 103 to 113°]. O has 1 Si at 1.66 Å, 1 Al at 1.93 Å (Si–O–Al 135°) and 2 Ca at 2.33 and 2.48 Å. The shortest Ca–Si distance is 2.97 Å, Ca–Al 3.32 Å, Al–Si 3.32 Å, Ca–Ca 3.63 Å and Si–Si 3.63 Å.", "Formation energy: −3.259 eV per atom, from fcc Ca (space group Fm-3m), fcc Al (space group Fm-3m), Si (space group Fd-3m) and O₂ molecules.", "Magnetism: no moments survive from a start with parallel spins.", "Band gap (vdW-DF3-opt2): 5.14 eV, direct, at Γ."]}, "run_times": {"this_calculation": ["The learned potential PET-MAD, first guess at the structure, which DFT may not use (80 atoms): 11 s on 4 vCPUs (Intel Xeon).", "VASP, vdW-DF3-opt2 single point, 2 runs (80 atoms): 4.3 min (2×2×2 k-mesh, spin-polarised, light settings) and 5.7 min (3×3×3 k-mesh) on 32 vCPUs (AMD EPYC).", "The learned potential PET-OMat, finite-difference Hessian to precondition DFT's relaxation (80 atoms): 13 s on 4 vCPUs (AMD EPYC).", "VASP, vdW-DF3-opt2 relaxation (80 atoms, 2×2×2 k-mesh, 3 steps): 7.9 min on 32 vCPUs (AMD EPYC).", "VASP, vdW-DF3-opt2 single point with band energies (80 atoms, 3×3×3 k-mesh, bands at 10 k-points): 7.9 min on 32 vCPUs (AMD EPYC).", "Together these used 14 vCPU-hours."]}}